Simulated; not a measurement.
{"formula": "VPd9Al2", "space_group": "P4/mmm", "property": "altermagnetism and spin splitting", "method": {"name": "r²SCAN", "program": "dft", "known_error": "Its classing of a given order agreed with a second analysis for all 137 antiferromagnets in our tests, so it is as sure as the calculated order and structure."}, "notes": ["In the calculated order, spins are opposed in all of the V–V pairs at 3.87 Å and in none at 5.47 Å. The real crystal's pattern can be another.", "The remaining notes are on the crystal's structure and ground state.", "r²SCAN can give a metal moments that are too large, or that the real one lacks, and can choose the wrong order."], "structure": {"cell": {"a": 3.867, "c": 11.619}, "sites": [["V", "1a", 0, 0, 0], ["Pd", "1c", 0.5, 0.5, 0], ["Pd", "2e", 0, 0.5, 0.5], ["Pd", "2h", 0.5, 0.5, 0.3319], ["Pd", "4i", 0, 0.5, 0.1643], ["Al", "2g", 0, 0, 0.3384]], "relaxed_in": "r²SCAN", "starting_structure": "a calculated one, made by putting other elements into a structure from the Materials Project or the Crystallography Open Database and relaxing it with the learned potential PET-OMat"}, "values": {"is_altermagnet": false, "largest_spin_moment_within_a_sphere_μB": 1.33}, "ground_state": {"method": "r²SCAN", "program": "dft", "energy_above_hull_meV_per_atom": 16, "magnetic_order": "antiferromagnetic"}, "notes_on_the_results": {"notes": ["It isn't an altermagnet, since a translation takes one spin's atoms to the other's, which makes the two spins' bands the same at every k-point. None of the orders that were searched is one."]}}